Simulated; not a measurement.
{"formula": "PbAuF5", "space_group": "C2/c", "property": "relaxed structure and formation energy", "method": {"name": "r²SCAN+rVV10", "program": "dft", "known_error": "On layered crystals in our tests, it missed measured formation enthalpies by 0.08 eV per atom and volumes by 1.9% on average; but in 131 F-rich crystals, r²SCAN+rVV10, mostly without a U, made every volume smaller than the measured one, by 6% on average. Its competing phases and elements may have used any of our builds. Put on one zero, their energies agreed within 0.13 meV per atom in nine of ten, but about one magnetic run in fifty ended in another state."}, "notes": ["The values with spin–orbit coupling rest on a further run, with no atom moved. All the others leave it out. In our tests on four compounds of Pb, formation energies lay 0.12 eV per atom below measured enthalpies on average without the coupling, and 0.03 below with it.", "The hull is built from a list of measured and predicted phases of these elements, in the same method. Most of those were relaxed by a learned potential and then loosely by DFT, which in a few left the potential's cell as it was.", "In our tests the cohesive energies of 22 transition metals missed by 0.4 eV per atom on average, and a compound carries its elements' errors in proportion.", "Without spin–orbit coupling, which lowers free atoms of Tl, Pb, Bi and Po, the cohesive energy is too high.", "A label such as F1 counts that element's sites, in the structure's order.", "The formation energy is relative to fcc Pb, fcc Au and F₂ molecules.", "Our list of phases has no other structure of this formula, so none was compared.", "In our tests on compounds of Rh, Ir, Pd, Pt or Au with oxygen or a halogen, the gap in r²SCAN+rVV10 was typically 30 to 50% narrower than HSE06's, which may itself be too wide."], "values": {"formation_energy_eV_per_atom": -1.792, "energy_above_hull_meV_per_atom": 41, "cohesive_energy_eV_per_atom": 3.41, "band_gap_eV": 1.7, "gap_is_direct": false, "least_direct_gap_eV": 1.73, "density_g_per_cm3": 7.13, "volume_Å3_per_atom": 16.61, "magnetic_order": "none", "formation_energy_with_spin_orbit_eV_per_atom": -1.755, "band_gap_with_spin_orbit_eV": 1.78, "least_direct_gap_with_spin_orbit_eV": 1.82, "dimensions_of_bonding": 2, "is_polar": false, "nearest_neighbours_Å": {"Au–F": 1.93, "Pb–F": 2.24}, "neighbours": {"Pb": "6 F (2 at 2.24, 2 at 2.53 and 2 at 2.75 Å, the nearest two 91° apart) [2 more F at 3.13 Å]", "Au": "4 F (2 at 1.93 and 2 at 1.94 Å) [AuF₄ square]", "F1": "2 Pb at 2.24 Å (180° apart)", "F2": "1 Au at 1.93 Å and 1 Pb at 2.75 Å (Au–F–Pb 109°)", "F3": "1 Au at 1.94 Å and 1 Pb at 2.53 Å (Au–F–Pb 128°)"}, "shortest_distances_of_other_pairs_Å": {"Au–Au": 3.21, "Pb–Au": 3.84}, "lowest_mixture_of_other_formulas": [{"formula": "PbAu2F8", "space_group": "I422", "share_of_atoms": 0.725, "formation_energy_eV_per_atom": -1.62, "structure_is_from": "Alexandria"}, {"formula": "Pb7F17", "space_group": "P1", "share_of_atoms": 0.264, "formation_energy_eV_per_atom": -2.491, "structure_is_by_analogy": true}, {"formula": "Au", "share_of_atoms": 0.011}], "energy_above_that_mixture_meV_per_atom": 41}, "structure": {"cell": {"a": 7.277, "b": 10.111, "c": 6.421, "beta": 100.1}, "sites": [["Pb", "4e", 0, 0.3453, 0.25], ["Au", "4a", 0, 0, 0], ["F", "4b", 0, 0.5, 0], ["F", "8f", 0.1813, 0.1225, 0.146], ["F", "8f", 0.1514, 0.149, 0.6162]], "relaxed_in": "r²SCAN+rVV10", "before_relaxation": {"source": "a calculated one from the Alexandria database", "space_group": "C2/c", "cell": {"a": 7.611, "b": 9.848, "c": 7.375, "beta": 102.44}, "sites": [["Pb", "4e", 0, 0.3605, 0.25], ["Au", "4a", 0, 0, 0], ["F", "4b", 0, 0.5, 0], ["F", "8f", 0.1571, 0.1342, 0.1524], ["F", "8f", 0.1597, 0.1468, 0.6188]]}}, "notes_on_the_results": {"notes": ["DFT reaches this structure both by itself and after a learned potential has taken the relaxation's first steps. No distortion of lower symmetry was looked for, except any that an order of spins or orbitals brings, so the crystal may be unstable against one.", "Through its 6 F, Pb shares corners with 2 Pb (Pb–F–Pb 180°) and 4 Au. Through its 4 F, Au shares corners with 4 Pb.", "The strongest bonds, judged by their lengths, form layers, and the shortest contact between those is Pb–F at 2.75 Å.", "No moments survive from a start with parallel spins.", "The band gap is indirect, from a point near k = (0, 0.35, 0) to Γ. At their nearest, the two edges' k-points lie 0.22 Å⁻¹ apart. The least direct gap lies at Γ. Here k is in the reciprocal axes of the conventional cell."]}, "run_times": {"relaxation_and_ground_state": ["The learned potential PET-MAD, first guess at the structure, which DFT may not use (14 atoms): 16 s on 4 vCPUs (AMD EPYC).", "r²SCAN+rVV10 single point, 3 runs (14 atoms): from 9 s (24 k-points) to 19 s (45 k-points, spin-polarised) on 4 vCPUs (Intel Xeon), summing to 46 s.", "r²SCAN+rVV10 relaxation, 3 runs (14 atoms): from 7 s (180 k-points, 2 steps) to 23 s (24 k-points, 7 steps) on 16 vCPUs, summing to 43 s.", "r²SCAN+rVV10 relaxation (14 atoms, 24 k-points, 6 steps): 9 s on 4 vCPUs (AMD EPYC).", "r²SCAN+rVV10 single point with band energies (14 atoms, 45 k-points, bands at 101 k-points): 11 s on 16 vCPUs (AMD EPYC).", "r²SCAN+rVV10 single point with band energies, 2 runs (14 atoms, 45 k-points): 10 s (bands at 24 k-points) and 12 s (bands at 10 k-points) on 4 vCPUs.", "r²SCAN+rVV10+SOC single point with band energies (14 atoms, 24 k-points, bands at 11 k-points): 10 s on 16 vCPUs (AMD EPYC).", "Together these used 23 vCPU-minutes."]}}